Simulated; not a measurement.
{"material": "amorphous Ge₃₃As₃₀Sb₆Te₃₁", "nominal_atomic_percent": {"As": 30.0, "Ge": 33.0, "Sb": 6.0, "Te": 31.0}, "how_its_cells_were_made": "A learned potential (a NEP) cooled 6 melts of about 100 atoms (starting temperature 1200 K) at 0.7 K/ps, under 0.3 GPa, and another, PET-MAD, annealed them. VASP, in r²SCAN+rVV10 without spin, then relaxed each glass's atoms and volume at 0 K. The melts were cooled under a load, which was chosen to bring six trial glasses near their measured densities. So fast a quench leaves more disorder than a real glass has, and the composition may really crystallise or unmix.", "cell": "Number 6 of 6. One cell's values scatter about the glass's.", "atoms_in_the_cell": {"As": 30, "Ge": 33, "Sb": 6, "Te": 31}, "structure": {"method": "A learned potential's quench, last relaxed in r²SCAN+rVV10 by our DFT code.", "cubic_cell_side_angstrom": 14.27, "positions_angstrom": {"As": [[14.21, 2.02, 5.99], [0.8, 9.36, 5.24], [3.98, 4.69, 10.59], [2.01, 1.14, 10.47], [14.23, 7.8, 2.82], [3.55, 0.56, 12.37], [3.79, 8.15, 2.46], [9.42, 1.44, 10.57], [8.34, 7.94, 2.5], [13.94, 0.59, 11.21], [1.16, 12.99, 8.06], [10.88, 12.48, 1.01], [7.74, 14.25, 13.68], [8.67, 11.6, 4.56], [11.45, 9.69, 4.39], [7.18, 2.49, 1.71], [1.29, 12.32, 11.4], [6.7, 0.51, 5.04], [3.29, 10.91, 11.38], [6.36, 10.32, 13.79], [9.08, 9.12, 4.69], [1.81, 4.23, 13.71], [9.96, 0.4, 12.75], [3.56, 7.22, 7.95], [3.15, 12.27, 0.96], [12.36, 1.53, 7.49], [2.94, 8.19, 0.07], [4.64, 12.98, 11.1], [11.93, 12.09, 9.54], [1.25, 11.6, 2.36]], "Ge": [[0.96, 14.07, 5.88], [9.69, 9.24, 7.78], [9.0, 5.47, 2.8], [0.6, 9.02, 13.37], [3.66, 4.74, 8.2], [5.48, 7.44, 13.86], [11.91, 7.51, 3.41], [0.33, 6.03, 1.04], [5.71, 12.34, 8.17], [5.69, 8.78, 7.76], [11.68, 10.39, 2.04], [6.6, 12.36, 5.69], [8.72, 6.59, 10.19], [10.65, 3.45, 11.19], [2.05, 3.39, 11.37], [13.34, 14.05, 8.95], [10.3, 12.6, 11.41], [6.66, 12.39, 12.4], [14.06, 9.83, 1.35], [4.59, 10.98, 4.96], [6.42, 1.94, 8.31], [12.49, 7.28, 9.6], [2.64, 10.07, 3.67], [8.27, 0.71, 3.1], [13.01, 2.84, 11.6], [1.99, 7.34, 5.98], [6.57, 5.03, 11.14], [8.51, 13.11, 1.48], [3.83, 10.44, 13.76], [11.35, 14.16, 5.81], [13.97, 2.94, 13.93], [1.89, 13.43, 13.51], [1.77, 3.61, 6.85]], "Sb": [[2.26, 6.16, 3.52], [1.49, 2.02, 2.94], [13.79, 10.94, 7.21], [13.49, 10.67, 11.48], [3.03, 7.22, 10.71], [9.73, 3.38, 1.07]], "Te": [[13.25, 6.97, 13.2], [10.55, 8.04, 1.09], [10.34, 8.88, 10.43], [5.72, 8.06, 11.18], [10.48, 4.84, 9.01], [10.32, 10.84, 13.33], [6.71, 11.29, 1.95], [10.91, 5.46, 4.6], [3.51, 10.98, 7.36], [13.29, 12.84, 4.55], [12.99, 4.04, 1.86], [6.06, 4.32, 7.35], [9.68, 4.99, 13.02], [5.88, 4.83, 13.73], [0.07, 4.49, 10.08], [3.42, 2.92, 1.03], [10.75, 1.41, 3.66], [0.11, 5.64, 6.58], [9.99, 11.95, 6.92], [2.97, 14.16, 4.22], [5.75, 8.56, 5.08], [11.94, 8.04, 7.06], [6.9, 2.05, 10.92], [8.04, 12.1, 10.19], [7.97, 7.09, 7.63], [8.45, 1.26, 6.86], [4.39, 0.47, 7.83], [0.47, 9.2, 9.43], [3.35, 3.63, 4.68], [6.89, 4.22, 3.66], [14.26, 0.44, 0.58]]}}, "density": {"method": "The volume that VASP's r²SCAN+rVV10 gave after the learned potential's quench.", "known_error": "It was about 4% under the measured density in 32 chalcogenide glasses and films.", "g_per_cm3": 5.33}, "thermal_conductivity": {"method": "Calculated by the harmonic theory of Allen and Feldman, in r²SCAN+rVV10 without spin, by our plane-wave PAW DFT code. That relaxed the cell's atoms again at its volume, to 0.003 eV/Å, and found its force constants by perturbation theory, at 300 eV and Γ. They were interpolated to 4×4×4 wavevectors, with the long-ranged forces of the Born charges. A mode's diffusivity sums its couplings to the others by the heat flux, and we gave that sum's delta function a Gaussian's standard deviation of 0.39 meV, which is four spacings of the lower half of the modes. The modes have Bose–Einstein statistics, and the structure is frozen at every temperature. Anharmonicity, the long free paths of sound waves, any electrons' heat and a film's interfaces are left out.", "known_error": "It usually reads low, and it failed its check on changes. For about 35 chalcogenide glasses and films at room temperature, it gave a median of about 0.75 of the measured value, and 0.6 to 1.15 for eight in ten. Most bulk selenides read about 0.7, as did Ge₂Sb₂Te₅, the best-measured film, while one laboratory's films and two Te-rich glasses mostly read high. It followed the changes among bulk Ge–Ga–Se glasses, but among like tellurides it did worse than assuming none. Other temperatures are unchecked, and many such glasses soften or crystallise below 600 K.", "at_300_k_w_per_m_k": 0.176, "along_x_y_and_z_at_300_k_w_per_m_k": [0.165, 0.182, 0.18], "by_temperature_w_per_m_k": {"100 K": 0.16, "150 K": 0.169, "200 K": 0.173, "250 K": 0.175, "300 K": 0.176, "400 K": 0.177, "500 K": 0.177, "600 K": 0.177}}, "dielectric_response": {"method": "Perturbation theory in r²SCAN+rVV10 by our DFT code, on one shifted k-point, with the ions' part from the harmonic modes at Γ. One soft mode can dominate that part in a cell.", "known_error": "These weren't checked against measurements, and defect levels in a quenched cell's gap can inflate them. In 99 chalcogenide cells the electronic constant was a median 6% above that of a method in VASP, and the static one 9%. In this cell, the program warned that the k-points may be too few for this response.", "electronic_dielectric_constant": 22.1, "static_dielectric_constant": 36.4, "mean_born_charges_e": {"As": -0.61, "Ge": 1.66, "Sb": 3.07, "Te": -1.77}}, "run_times": ["r²SCAN+rVV10 relaxation, perturbation theory with a field and Allen–Feldman sums in our DFT code (100 atoms): 1,066 s on 16 vCPUs (AMD EPYC)."]}